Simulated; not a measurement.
{"formula": "Sc2AsS", "space_group": "P6_3/mmc", "property": "relaxed structure and formation energy", "method": {"name": "r²SCAN", "program": "dft", "known_error": "On compounds other than oxides and halides in our tests, it missed measured formation enthalpies by 0.06 eV per atom and volumes by 1.6% on average. Its competing phases and elements may have used any of our builds. Put on one zero, their energies agreed within 0.13 meV per atom in nine of ten, but about one magnetic run in fifty ended in another state."}, "notes": ["A learned potential took the relaxation's first steps, and DFT finished it. No distortion of lower symmetry was looked for, except any that an order of spins or orbitals brings, so the crystal may be unstable against one.", "The hull is built from a list of measured and predicted phases of these elements, in the same method. Most of those were relaxed by a learned potential and then loosely by DFT, which in a few left the potential's cell as it was.", "In our tests the cohesive energies of 22 transition metals missed by 0.4 eV per atom on average, and a compound carries its elements' errors in proportion.", "The states at the Fermi level are averaged over about 0.1 eV.", "The formation energy is relative to hcp Sc (ferromagnetic in r²SCAN, unlike the real metal; the moments lower that metal by about 40 meV per Sc atom), black As (not its usual form) and orthorhombic S₈."], "values": {"formation_energy_eV_per_atom": -1.844, "energy_above_hull_meV_per_atom": 35, "cohesive_energy_eV_per_atom": 5.31, "band_gap_eV": 0.0, "states_at_fermi_level_per_eV_per_atom": 0.47, "unenhanced_sommerfeld_coefficient_mJ_per_K2_per_mol_of_atoms": 1.1, "density_g_per_cm3": 4.21, "volume_Å3_per_atom": 19.41, "magnetic_order": "none", "dimensions_of_bonding": 3, "is_polar": false, "nearest_neighbours_Å": {"Sc–As": 2.66, "Sc–S": 2.72}, "neighbours": {"Sc": "3 As at 2.66 Å, 3 S at 2.72 Å and 1 Sc at 3.28 Å [ScAs₃S₃ octahedron]", "As": "6 Sc at 2.66 Å", "S": "6 Sc at 2.72 Å"}, "lowest_mixture_of_other_formulas": [{"formula": "Sc3As2S", "space_group": "Immm", "share_of_atoms": 0.75, "formation_energy_eV_per_atom": -1.797, "structure_is_from": "OQMD"}, {"formula": "ScS", "space_group": "P6_3/mmc", "share_of_atoms": 0.25, "formation_energy_eV_per_atom": -2.123, "structure_is_by_analogy": true}], "energy_above_that_mixture_meV_per_atom": 35}, "structure": {"cell": {"a": 3.759, "c": 12.689}, "sites": [["Sc", "4f", "1/3", "2/3", 0.6207], ["As", "2a", 0, 0, 0], ["S", "2c", "1/3", "2/3", 0.25]], "relaxed_in": "r²SCAN", "before_relaxation": {"source": "a guess, made by putting other elements into a known structure and scaling its cell", "space_group": "P6_3/mmc", "cell": {"a": 3.746, "c": 12.573}, "sites": [["Sc", "4f", "1/3", "2/3", 0.6158], ["As", "2a", 0, 0, 0], ["S", "2c", "1/3", "2/3", 0.25]]}}, "notes_on_the_results": {"notes": ["Through its 3 As and 3 S, Sc shares a face with 1 Sc, edges with 9 Sc, and corners with 9 Sc (Sc–S/As–Sc 133 to 180°).", "Another structure of this formula, one built by analogy with a form of Y₂AsS, in space group R-3m, lies 28 meV per atom below the crystal. That structure has a formation energy of −1.872 eV per atom and 19.1 Å³ per atom, and is listed with 4 atoms in its primitive cell. On its own mesh of k-points, that structure's gap is zero in r²SCAN.", "No lower state came from starting with parallel spins. The first, coarse run had moments, which died in the relaxation."]}, "run_times": {"relaxation_and_ground_state": ["The learned potential PET-MAD, first guess at the structure, which DFT may not use (8 atoms): 9 s on 4 vCPUs (Intel Xeon).", "r²SCAN single point, 5 runs (8 atoms): from 7 s (300 k-points, light settings) to 12 s (300 k-points, spin-polarised, light settings) on 4 vCPUs (AMD EPYC), summing to 49 s.", "r²SCAN relaxation, 3 runs (8 atoms, 4 steps): from 9 s (300 k-points, spin-polarised) to 11 s (676 k-points) on 16 vCPUs (AMD EPYC), summing to 31 s.", "r²SCAN single point with band energies (8 atoms, 363 k-points, bands at 144 k-points): 20 s on 4 vCPUs (AMD EPYC).", "Together these used 13 vCPU-minutes."]}}